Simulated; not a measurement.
{"material": "amorphous SiO₂/largely crystalline HfO₂ with an oxide layer of 50% V and 50% W", "family": "dipole layers between amorphous silica and largely crystalline hafnia", "design": {"dopant": "V", "codopant": "W", "share": 50}, "added_cations_1e14_per_cm2": {"V": 3.63, "W": 3.63}, "method": "Learned potentials made this structure. NEP89 quenched the two films, and PET-MAD relaxed them, and then, with every mass set to 25 u, melted the middle of the stack at 5000 K, held it at 3200 K for 4.5 ps, cooled it to 1400 K in 9 ps and then to 100 K, and relaxed it. r²SCAN at 500 eV (PAW, Γ point, dipole correction) then relaxed it for up to 12 steps, towards 0.12 eV/Å. Atoms tagged 0 stayed where the potentials put them, and those tagged 2 moved as one body. The undoped stacks' and crystalline oxides' values were calculated beforehand in the DFT code, with the same PAW files. A threshold shift is the vacuum step of a blank, which is the same stack with a layer of HfO₂, less this stack's. Each film's order is measured by the strongest Bragg peak of its outermost 12 cations, which is 1 in a perfect crystal. With only that many atoms, even a glass has a sizeable peak by chance. They are mostly atoms that are held during the melt, so either film can be less ordered nearer the layer. A cell counts only if a chain of bonds to oxygen joins the silica to the hafnia. By our own rule, a bond is within 1.25 times the sum of two covalent radii, or 3.1 Å for Ag, Cd, Hg, Tl, Pb, Bi and Po. This test wasn't applied to the blank's cells, or to those of the check against measurements.", "check_against_measurements": "This method missed its check: for six elements, differences between mean shifts were 0.32 V off, where 0.25 was allowed and predicting no change gives 0.44. That supports a large change's direction, and not its size. The other quantities are unchecked. No measured shift was compared for V. No measured shift was compared for W.", "limits": "There is no silicon channel, gate metal or fixed charge, and the layer was put at the interface by hand. The potentials have no explicit long-range electrostatics. PET-MAD's energies favour large dipoles more than r²SCAN's do, so it probably exaggerates differences between layers. The slab's free faces can set its gap. The melt's height is fixed by an assumed volume for each oxide, which the added thickness mostly repeats.", "zero_of_the_shifts": "The blank only adds HfO₂ to HfO₂, which should shift nothing, yet its vacuum step lies 0.26 ± 0.05 V from that of the stack with no layer, for an unknown cause. So the zero of these shifts is unsure by about that much, and those from the blank were mostly more negative than the measured ones. This layer's mean shift is negative from the blank and positive from the stack with no layer, so the calculation doesn't show which way it moves a threshold.", "threshold_shift_of_all_cells_V": {"mean": -0.227, "standard_error": 0.069, "cells": 107, "mean_from_the_stack_with_no_layer": 0.031}, "r2SCAN": {"vacuum_step_hafnia_less_silica_eV": -1.344, "slab_gap_eV": 1.866, "highest_filled_state_shares": {"O": 0.95, "Si": 0.0, "Hf": 0.05, "W": 0.0, "V": 0.0}, "lowest_empty_state_shares": {"O": 0.26, "Si": 0.01, "Hf": 0.01, "W": 0.04, "V": 0.68}, "threshold_shift_V": -0.226, "largest_force_left_eV_per_angstrom": 0.089, "dopants": {"V": {"effective_coordination_number": 4.1, "oxygen_bond_angstrom": 1.744, "share_of_its_oxygens_on_Si": 0.06, "share_of_its_oxygens_on_Hf": 0.62}, "W": {"effective_coordination_number": 4.35, "oxygen_bond_angstrom": 1.822, "share_of_its_oxygens_on_Si": 0.06, "share_of_its_oxygens_on_Hf": 0.5}}, "strongest_Bragg_peak_of_the_outermost": {"Hf": 1.0, "Si": 0.52}, "fewest_bonds_to_cut_to_part_the_films": 2, "Si_O_Si_bridges": 47, "oxygens_on_one_Si": 2, "O_O_bonds": 0}, "structure_from_the_learned_potentials": {"cell_angstrom": [10.5, 10.5, 30.0], "elements": "O Si Si O O Si Si O O Si O O O O O O Si Si O O O O O Si O O O O O Si O O Si Si Si O O O O O Si O Si O O Si O Si O O O O O O Si Si Si O Si O Si O O O O O Si Si Si O O O O O O O Hf O O Hf Hf O Hf O Hf O O Hf O O O Hf O O Hf O Hf O O Hf O O O O Hf O O O Hf Hf O O O Hf O Hf O Hf O O O Hf O Hf O Hf O O O Hf O O Hf O O Hf O Hf O O O Hf O O W O W O V O O O O V O O O O O O O W O O O O V O O W O V O O", "tags": "011101101001001000001100111100000101100011010011010001100011010011011000122121121211212112122221111211222212211222212111211221121211122122112122111111111111111111111111111111", "positions_angstrom": [[3.617, 1.126, 7.177], [0.101, 2.595, 10.76], [8.083, 1.179, 11.578], [8.012, 0.965, 9.965], [2.63, 7.328, 5.35], [7.109, 6.01, 11.398], [2.99, 1.883, 11.245], [6.095, 4.151, 5.587], [3.699, 2.62, 14.529], [1.507, 3.139, 5.973], [9.418, 0.23, 5.804], [1.697, 8.33, 9.614], [2.141, 4.634, 5.734], [0.182, 6.115, 5.796], [6.145, 3.034, 9.963], [10.441, 2.784, 5.641], [6.279, 2.517, 5.778], [1.749, 6.162, 6.126], [7.219, 9.412, 6.656], [8.988, 1.961, 7.727], [2.97, 0.362, 11.818], [9.415, 2.134, 11.816], [2.459, 2.173, 5.076], [8.832, 9.543, 6.757], [6.433, 4.639, 12.076], [4.282, 8.724, 10.732], [7.789, 7.338, 12.134], [1.999, 8.31, 12.076], [9.32, 8.074, 6.361], [2.61, 7.685, 8.446], [4.846, 8.746, 6.117], [6.202, 2.205, 7.376], [6.778, 5.261, 6.578], [8.715, 8.685, 12.327], [9.443, 6.507, 6.732], [10.295, 4.0, 9.944], [6.8, 1.977, 12.183], [1.699, 2.822, 7.568], [9.465, 6.393, 8.364], [7.808, 2.2, 5.326], [0.872, 7.914, 10.944], [5.822, 6.591, 10.627], [3.26, 8.761, 5.894], [0.378, 6.383, 10.686], [5.09, 1.649, 5.061], [9.194, 1.832, 6.102], [3.026, 1.613, 9.652], [3.315, 9.287, 11.938], [9.324, 9.931, 8.255], [8.308, 5.493, 10.472], [3.969, 6.852, 8.76], [2.619, 8.9, 7.371], [6.53, 4.688, 8.078], [0.097, 1.365, 9.679], [5.875, 3.163, 11.548], [3.077, 2.262, 8.204], [6.088, 8.315, 7.023], [6.265, 6.781, 6.533], [9.772, 5.558, 9.798], [1.557, 2.636, 11.505], [3.602, 1.123, 5.546], [4.278, 2.786, 11.737], [8.343, 5.433, 6.233], [1.749, 6.509, 7.734], [8.029, 10.153, 12.165], [9.998, 8.698, 11.315], [5.746, 3.326, 8.455], [9.24, 0.906, 8.918], [5.032, 7.65, 9.751], [5.972, 8.356, 8.656], [3.092, 10.142, 5.043], [4.138, 3.494, 8.304], [3.868, 8.178, 19.273], [0.256, 7.826, 22.933], [0.304, 9.577, 24.888], [10.419, 10.133, 18.783], [1.67, 9.575, 23.413], [5.33, 4.799, 16.037], [0.068, 1.935, 16.202], [6.919, 2.568, 23.432], [7.971, 5.933, 19.56], [5.508, 0.823, 22.943], [6.789, 0.659, 16.844], [6.548, 0.73, 18.886], [9.511, 4.32, 24.524], [10.352, 9.675, 16.075], [8.363, 9.573, 24.953], [7.416, 2.459, 19.526], [8.82, 1.207, 20.192], [8.03, 4.318, 23.145], [1.131, 2.536, 21.148], [6.919, 6.07, 23.431], [3.106, 9.573, 24.947], [8.365, 6.073, 24.953], [1.67, 2.574, 23.41], [8.082, 2.306, 17.448], [5.351, 7.818, 20.789], [9.456, 9.563, 21.149], [1.608, 4.472, 19.308], [6.922, 9.57, 23.427], [9.421, 5.968, 21.012], [3.954, 9.422, 21.327], [5.549, 2.569, 24.904], [5.504, 4.318, 22.945], [1.669, 6.075, 23.413], [2.785, 7.826, 23.129], [9.115, 3.891, 19.478], [8.034, 7.82, 23.14], [9.509, 7.822, 24.523], [2.652, 6.302, 19.461], [6.722, 6.099, 21.266], [5.505, 7.814, 22.944], [8.364, 2.568, 24.957], [9.511, 0.822, 24.522], [5.55, 6.067, 24.904], [10.405, 7.818, 20.838], [0.254, 4.324, 22.932], [8.103, 9.748, 19.557], [9.252, 8.686, 13.869], [6.759, 9.229, 20.974], [0.306, 2.575, 24.889], [2.481, 2.589, 19.295], [6.697, 2.829, 21.32], [4.252, 4.323, 24.525], [5.548, 9.571, 24.894], [0.214, 4.429, 20.822], [1.415, 6.069, 21.252], [2.788, 0.823, 23.127], [2.476, 0.528, 19.647], [4.252, 7.822, 24.525], [4.101, 6.093, 20.901], [8.845, 7.784, 19.419], [0.211, 0.667, 20.664], [2.783, 4.327, 23.129], [0.305, 6.073, 24.89], [9.724, 3.359, 17.419], [0.258, 0.828, 22.931], [4.254, 0.822, 24.524], [6.241, 7.073, 19.022], [1.39, 9.529, 21.334], [8.036, 0.821, 23.137], [5.3, 4.391, 20.901], [3.107, 2.574, 24.94], [3.107, 6.076, 24.945], [5.714, 5.984, 17.475], [7.548, 5.65, 17.427], [0.551, 0.478, 17.23], [8.006, 9.661, 17.459], [8.794, 9.162, 15.501], [4.096, 9.253, 13.368], [10.061, 5.546, 17.753], [4.236, 5.397, 18.367], [2.698, 4.83, 15.64], [9.435, 6.016, 16.253], [8.448, 7.496, 15.991], [7.835, 0.014, 15.137], [0.491, 2.03, 18.599], [6.207, 7.899, 14.262], [5.476, 2.209, 16.521], [9.164, 4.46, 15.678], [3.954, 3.081, 20.411], [4.129, 3.305, 16.024], [2.172, 6.714, 17.419], [5.206, 7.43, 16.598], [6.466, 4.325, 19.223], [3.205, 7.493, 15.016], [2.116, 6.382, 15.821], [5.254, 10.002, 15.927], [2.206, 0.158, 17.015], [4.803, 8.567, 14.944], [0.394, 6.505, 15.366], [2.819, 9.378, 20.135], [3.018, 2.814, 17.391], [1.49, 7.975, 19.57]]}, "structure_after_r2SCAN": {"cell_angstrom": [10.5, 10.5, 30.0], "elements": "O Si Si O O Si Si O O Si O O O O O O Si Si O O O O O Si O O O O O Si O O Si Si Si O O O O O Si O Si O O Si O Si O O O O O O Si Si Si O Si O Si O O O O O Si Si Si O O O O O O O Hf O O Hf Hf O Hf O Hf O O Hf O O O Hf O O Hf O Hf O O Hf O O O O Hf O O O Hf Hf O O O Hf O Hf O Hf O O O Hf O Hf O Hf O O O Hf O O Hf O O Hf O Hf O O O Hf O O W O W O V O O O O V O O O O O O O W O O O O V O O W O V O O", "tags": "011101101001001000001100111100000101100011010011010001100011010011011000122121121211212112122221111211222212211222212111211221121211122122112122111111111111111111111111111111", "positions_angstrom": [[3.617, 1.126, 7.177], [0.135, 2.568, 10.77], [8.134, 1.149, 11.617], [8.05, 0.923, 10.006], [2.63, 7.328, 5.35], [7.095, 5.967, 11.354], [3.032, 1.817, 11.255], [6.095, 4.151, 5.587], [3.836, 1.862, 14.547], [1.507, 3.139, 5.973], [9.418, 0.23, 5.804], [1.687, 8.326, 9.601], [2.141, 4.634, 5.734], [0.182, 6.115, 5.796], [6.146, 3.006, 9.96], [10.441, 2.784, 5.641], [6.279, 2.517, 5.778], [1.749, 6.162, 6.126], [7.219, 9.412, 6.656], [8.988, 1.961, 7.727], [3.069, 0.29, 11.836], [9.456, 2.117, 11.835], [2.459, 2.173, 5.076], [8.832, 9.543, 6.757], [6.438, 4.606, 12.068], [4.316, 8.642, 10.784], [7.708, 7.368, 11.996], [1.968, 8.281, 12.057], [9.32, 8.074, 6.361], [2.61, 7.685, 8.446], [4.846, 8.746, 6.117], [6.202, 2.205, 7.376], [6.778, 5.261, 6.578], [8.722, 8.623, 12.3], [9.443, 6.507, 6.732], [10.34, 3.979, 9.96], [6.835, 1.948, 12.183], [1.699, 2.822, 7.568], [9.465, 6.393, 8.364], [7.808, 2.2, 5.326], [0.853, 7.9, 10.917], [5.816, 6.476, 10.528], [3.26, 8.761, 5.894], [0.374, 6.365, 10.681], [5.09, 1.649, 5.061], [9.194, 1.832, 6.102], [3.045, 1.595, 9.653], [3.322, 9.2, 11.967], [9.324, 9.931, 8.255], [8.327, 5.433, 10.478], [3.969, 6.852, 8.76], [2.619, 8.9, 7.371], [6.53, 4.688, 8.078], [0.114, 1.354, 9.673], [5.897, 3.123, 11.548], [3.077, 2.262, 8.204], [6.088, 8.315, 7.023], [6.265, 6.781, 6.533], [9.781, 5.529, 9.79], [1.59, 2.556, 11.525], [3.602, 1.123, 5.546], [4.303, 2.735, 11.763], [8.343, 5.433, 6.233], [1.749, 6.509, 7.734], [8.124, 10.143, 12.267], [9.983, 8.69, 11.264], [5.746, 3.326, 8.455], [9.248, 0.902, 8.921], [5.045, 7.614, 9.742], [5.972, 8.356, 8.656], [3.092, 10.142, 5.043], [4.138, 3.494, 8.304], [3.82, 7.389, 19.221], [0.19, 6.973, 22.913], [0.238, 8.725, 24.868], [10.382, 9.341, 18.765], [1.604, 8.723, 23.393], [5.459, 3.984, 16.003], [0.015, 1.112, 16.166], [6.853, 1.716, 23.411], [7.929, 5.12, 19.542], [5.442, -0.029, 22.923], [6.742, -0.13, 16.849], [6.567, -0.108, 18.892], [9.445, 3.467, 24.503], [10.334, 8.828, 16.098], [8.297, 8.72, 24.933], [7.408, 1.643, 19.513], [8.811, 0.412, 20.194], [7.964, 3.466, 23.124], [1.104, 1.717, 21.118], [6.853, 5.217, 23.411], [3.04, 8.721, 24.927], [8.299, 5.22, 24.933], [1.604, 1.722, 23.39], [8.053, 1.501, 17.429], [5.29, 6.987, 20.77], [9.416, 8.734, 21.123], [1.565, 3.656, 19.267], [6.856, 8.718, 23.407], [9.377, 5.133, 20.986], [3.88, 8.55, 21.338], [5.483, 1.716, 24.884], [5.437, 3.466, 22.925], [1.603, 5.223, 23.393], [2.719, 6.973, 23.109], [9.095, 3.097, 19.42], [7.967, 6.968, 23.12], [9.443, 6.969, 24.503], [2.613, 5.472, 19.382], [6.666, 5.274, 21.244], [5.439, 6.962, 22.924], [8.298, 1.716, 24.936], [9.445, -0.03, 24.502], [5.484, 5.215, 24.884], [10.362, 6.984, 20.827], [0.187, 3.472, 22.911], [8.08, 8.925, 19.54], [9.264, 8.296, 13.802], [6.72, 8.369, 20.929], [0.24, 1.722, 24.868], [2.432, 1.77, 19.205], [6.65, 1.988, 21.294], [4.186, 3.47, 24.505], [5.482, 8.719, 24.874], [0.185, 3.602, 20.802], [1.374, 5.231, 21.225], [2.721, -0.029, 23.107], [2.431, -0.288, 19.656], [4.186, 6.969, 24.505], [4.059, 5.246, 20.802], [8.821, 6.962, 19.391], [0.187, -0.155, 20.664], [2.717, 3.475, 23.109], [0.239, 5.22, 24.869], [9.694, 2.549, 17.374], [0.192, -0.024, 22.911], [4.187, -0.031, 24.504], [6.181, 6.277, 18.99], [1.339, 8.683, 21.307], [7.97, -0.031, 23.116], [5.279, 3.552, 20.873], [3.04, 1.722, 24.92], [3.04, 5.223, 24.924], [5.705, 5.279, 17.383], [7.573, 4.979, 17.389], [0.515, -0.331, 17.204], [7.983, 8.823, 17.409], [8.74, 8.435, 15.499], [4.012, 8.991, 13.439], [10.062, 4.729, 17.644], [4.209, 4.651, 18.216], [2.829, 4.172, 15.526], [9.368, 5.193, 16.173], [8.437, 6.708, 15.714], [7.744, -0.712, 15.153], [0.446, 1.229, 18.558], [5.96, 7.24, 14.065], [5.396, 1.433, 16.708], [9.084, 3.643, 15.614], [3.948, 2.28, 20.254], [4.165, 2.579, 16.048], [2.105, 5.94, 17.343], [5.18, 6.667, 16.458], [6.466, 3.525, 19.208], [3.068, 6.93, 14.938], [2.096, 5.654, 15.732], [5.185, 9.238, 16.006], [2.185, -0.601, 17.006], [4.642, 7.969, 14.852], [0.382, 5.641, 15.291], [2.771, 8.546, 20.109], [2.895, 2.137, 17.3], [1.458, 7.14, 19.554]]}, "notes_on_the_results": {"note": "This is one small cell. Its step scatters from cell to cell by 0.6 to 1.2 V, depending on the layer, so only the mean of many is a prediction. A state's shares are as the DFT code divides it among the atoms, and another division would give other shares. In 26 of the 107 cells in the mean, cutting 3 bonds or fewer would part the two films. The other 81 have a mean shift of −0.27 ± 0.08 V."}, "run_times": ["melt and quench of 2 cells with the learned potential PET-MAD, 64 runs (174 atoms): 2,150 to 5,982 s each on 4 vCPUs (AMD EPYC, Intel Xeon).", "r²SCAN relaxation, 128 runs (174 atoms): 134 to 1,128 s each on 16 vCPUs (AMD EPYC, Intel Xeon).", "HSE06 single point (174 atoms): 727 s on 16 vCPUs (AMD EPYC)."]}